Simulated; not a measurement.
{"formula": "ScRuSn4", "space_group": "I4/mcm", "property": "orbital make-up of the electronic states", "method": {"name": "r²SCAN, with Löwdin's projections of the states", "program": "our DFT code", "known_error": "In our tests on 61 crystals, our DFT code and VASP agreed within 0.05 eV on a centre and 1 point on a share nine times in ten, but another choice of orbitals often changes a share by 10 to 60% of itself, and typically moves a centre by 0.1 eV, or by 0.3 for an early metal's d and 0.7 for a metal's p."}, "notes": ["Our DFT code projects the states on free atoms' orbitals, made orthogonal by Löwdin's method, and our own script averages over energy, so counts and shares are approximate.", "A shell's centre is the mean energy of the middle 80% of its filled states, over all its element's atoms, and its marks are the means around their 10% and 90% points. Its count includes its share of the bonds, so a formally empty shell has one too.", "Energies are from the Fermi level, and states are counted down to −12 eV, or −17 for Sc 3d, Sn 5s and Sn 5p. A shell may have gaps between its marks, so its centre is a mean and needn't be a level. Weight in a distant band can pull a mark far out, and the centre too.", "Densities of states are of both spins, and are converged to about 5%, except beside narrow peaks and in dips. Those at the Fermi level are averaged over about 0.1 eV, so beside a steep edge they take in its tail.", "The rest of the states lies in shells that aren't named, such as most elements' outer s, or in no orbital, as between the atoms. Most metals' empty p shells aren't projected on, so their neighbours' counts and shares take in part of that weight.", "The d shell of Sc is wide enough to take in part of the neighbours' states, so its weight in the filled states and at the Fermi level can be too high.", "These states are calculated without spin–orbit coupling, which would split Sn 5p."], "values": {"filled_shells": {"Sc 3d": {"electrons_per_atom": 1.9, "centre_eV": -2.25, "lower_mark_eV": -6.1, "upper_mark_eV": -0.3}, "Ru 4d": {"electrons_per_atom": 7.5, "centre_eV": -2.6, "lower_mark_eV": -4.8, "upper_mark_eV": -1.2}, "Sn 5s": {"electrons_per_atom": 1.5, "centre_eV": -7.47, "lower_mark_eV": -10.5, "upper_mark_eV": -2.9}, "Sn 5p": {"electrons_per_atom": 2.6, "centre_eV": -3.43, "lower_mark_eV": -8.2, "upper_mark_eV": -1.1}}, "states_at_the_fermi_level_per_eV_per_atom": 0.47, "mean_states_per_eV_per_atom_in_ranges_from_the_fermi_level": {"−1.5 to 0 eV": 0.44, "−0.3 to 0 eV": 0.47, "0 to 0.3 eV": 0.6, "0 to 1.5 eV": 0.8}, "shares_at_the_fermi_level_percent": {"Sn 5p": 31, "Sc 3d": 29, "Ru 4d": 28, "Sn 5s": 8, "the rest": 4}, "states_at_the_fermi_level_per_eV_per_atom_of_its_element": {"Sc 3d": 0.82, "Ru 4d": 0.79, "Sn 5s": 0.059, "Sn 5p": 0.22}}, "structure": {"cell": {"a": 6.674, "c": 11.968}, "sites": [["Sc", "4c", 0, 0, 0], ["Ru", "4a", 0, 0, 0.25], ["Sn", "16l", 0.1568, 0.6568, 0.1436]], "relaxed_in": "r²SCAN", "starting_structure": "a calculated one from the Alexandria database"}, "ground_state": {"method": "r²SCAN", "program": "our DFT code", "energy_above_hull_meV_per_atom": 33, "magnetic_order": "none"}, "notes_on_the_results": {"notes": ["Within 1.5 eV of the Fermi level the density of states, per eV and atom and averaged over about 0.1 eV, is highest (1.32) at +1.30 eV. Within 1.5 eV of the Fermi level it is lowest (0.20) at −0.60 eV."]}, "run_times": {"this_property": ["Our DFT code, r²SCAN single point with density of states (12 atoms, 6×6×6 k-mesh, 11×11×11 k-mesh for the density of states): 24 s on 16 vCPUs (AMD EPYC)."]}}